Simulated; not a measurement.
{"formula": "PbCo3(CO3)4", "space_group": "R32", "property": "relaxed structure and formation energy", "method": {"name": "r²SCAN+U (U = 2.3 eV on Co)", "program": "our DFT code", "known_error": "On oxides and halides with a U in our tests, it missed measured formation enthalpies by 0.03 eV per atom and volumes by 1% on average. Its competing phases and elements may have used any of our builds. Put on one zero, their energies agreed within 0.13 meV per atom in nine of ten, but about one magnetic run in fifty ended in another state."}, "notes": ["A learned potential took the relaxation's first steps, and DFT finished it. No distortion of lower symmetry was looked for, except any that an order of spins or orbitals brings, so the crystal may be unstable against one.", "The values with spin–orbit coupling rest on a further run, with no atom moved and the spins started along c. All the others leave it out. In our tests on six compounds, our DFT code and VASP differed by 0.01 eV per atom on average in the coupling's effect on the formation energy.", "The hull is built from a list of measured and predicted phases of these elements, in the same method. Most of those were relaxed by a learned potential and then loosely by DFT, which in a few left the potential's cell as it was.", "The energies of the metals with a U, and of O₂, F₂ and Cl₂, each have a shift that is fitted to measured formation enthalpies.", "A label such as C1 counts that element's sites, in the structure's order.", "Our list of phases has no other structure of this formula, so none was compared.", "In our tests on oxides, the gap in r²SCAN with a U missed measured ones by 0.5 eV on average, and was about as often too wide as too narrow.", "r²SCAN+U can choose the wrong magnetic order, or give one to a crystal that really has none."], "caution": "Some of these results are doubtful; see the notes after them.", "structure": {"cell": {"a": 9.641, "c": 7.995}, "sites": [["Pb", "3a", 0, 0, 0], ["Co", "9d", 0.545, 0, 0], ["C", "3b", 0, 0, 0.5], ["C", "9e", 0.4535, 0, 0.5], ["O", "9e", 0.5879, 0, 0.5], ["O", "9e", 0.8662, 0, 0.5], ["O", "18f", 0.0104, 0.2122, 0.1899]], "relaxed_in": "r²SCAN+U (U = 2.3 eV on Co)", "before_relaxation": {"source": "a calculated one from the Alexandria database", "space_group": "R32", "cell": {"a": 9.759, "c": 8.04}, "sites": [["Pb", "3a", 0, 0, 0], ["Co", "9d", 0.5423, 0, 0], ["C", "3b", 0, 0, 0.5], ["C", "9e", 0.4559, 0, 0.5], ["O", "9e", 0.59, 0, 0.5], ["O", "9e", 0.8665, 0, 0.5], ["O", "18f", 0.0071, 0.209, 0.1924]]}}, "values": {"formation_energy_eV_per_atom": -1.504, "energy_above_hull_meV_per_atom": 34, "band_gap_eV": 3.4, "gap_is_direct": false, "least_direct_gap_eV": 3.5, "density_g_per_cm3": 4.83, "volume_Å3_per_atom": 10.73, "magnetic_order": "ferrimagnetic", "kind_of_order_is_decided_in_this_method": false, "net_moment_μB_per_formula_unit": 3.0, "formation_energy_with_spin_orbit_eV_per_atom": -1.486, "band_gap_with_spin_orbit_eV": 3.38, "dimensions_of_bonding": 3, "is_polar": false, "nearest_neighbours_Å": {"C–O": 1.28, "Co–O": 2.04, "Pb–O": 2.51}, "neighbours": {"Pb": "6 O at 2.51 Å [PbO₆ trigonal prism]", "Co": "6 O (2 at 2.04, 2 at 2.14 and 2 at 2.15 Å) [CoO₆ octahedron, angles 77 to 97°]", "C1 and C2": "3 O at 1.28 to 1.30 Å", "O1 and O2": "1 C at 1.29 to 1.30 Å and 2 Co at 2.14 to 2.15 Å", "O3": "1 C at 1.28 Å, 1 Co at 2.04 Å (C–O–Co 137°) and 1 Pb at 2.51 Å"}, "shortest_distances_of_other_pairs_Å": {"Co–Co": 3.35, "Pb–Co": 3.88}, "lowest_mixture_of_other_formulas": [{"formula": "CoCO3", "space_group": "R-3c", "share_of_atoms": 0.75, "formation_energy_eV_per_atom": -1.523, "structure_is_from": "the Materials Project"}, {"formula": "PbCO3", "space_group": "Pnma", "share_of_atoms": 0.25, "formation_energy_eV_per_atom": -1.583, "structure_is_from": "the Materials Project"}], "energy_above_that_mixture_meV_per_atom": 34}, "notes_on_the_results": {"notes": ["The lowest orders that were compared lie within 1 meV per magnetic atom of each other, so in this method the crystal would order only below about 10 K, if at all, unless other pairs of spins couple more strongly.", "Through its 6 O, Pb shares corners with 6 Co and 6 C. Through its 6 O, Co shares edges with 2 Co, and corners with 2 Pb and 6 C. Through its 3 O, C1 shares corners with 6 Co. Through its 3 O, C2 shares corners with 2 Pb and 4 Co.", "The formation energy is relative to fcc Pb, Co's fitted energy, graphite and O₂'s fitted energy.", "The magnetic order is undecided, since the lowest states are too close to rank with confidence.", "The gap depends on the order: in r²SCAN+U and on the same k-points, another state, with opposed spins and no net moment, has a gap that is 0.17 eV wider.", "Occupations of the d shells' natural orbitals, out of 1 for each spin, with U = 2.3 eV on Co: Co, majority 1.00 × 3, 0.99 × 2 and minority 0.99 × 2, 0.10 × 2, 0.03.", "The electrons with a U may settle in several states, and this is the lowest that a search found in this cell.", "The band gap runs from the top of the valence bands at the zone-boundary point k = (0.5, 0.5, 0) in the majority spin to the bottom of the conduction bands at the zone-boundary point k = (0.5, 0.5, 0) in the other. The least direct gap within one spin lies at the zone-boundary point k = (0.5, 0.5, 0). Here k is in the reciprocal axes of the conventional cell."]}, "run_times": {"relaxation_and_ground_state": ["The learned potential PET-OMat, first guess at the structure, which DFT may not use (20 atoms): 9 s on 4 vCPUs (Intel Xeon).", "Our DFT code, r²SCAN+U single point, 10 runs: from 5 s (20 atoms, 28 k-points, light settings) to 53 s (20 atoms, 54 k-points, spin-polarised) on 4 vCPUs, summing to 4.0 min.", "Our DFT code, r²SCAN+U single point, 10 runs (spin-polarised): from 13 s (40 atoms, 16 k-points, light settings) to 1.9 min (40 atoms, 108 k-points) on 16 vCPUs (Intel Xeon), summing to 5.7 min.", "Our DFT code, r²SCAN+U search for the lowest filling of the orbitals, 2 runs (20 atoms, 3×3×3 k-mesh, spin-polarised, light settings): 25 s to 7.8 min each on 4 vCPUs.", "Our DFT code, r²SCAN+U relaxation (20 atoms, 54 k-points, spin-polarised, 5 steps): 19 s on 16 vCPUs (Intel Xeon).", "Our DFT code, r²SCAN+U single point with band energies, 2 runs (20 atoms, 6×6×6 k-mesh, spin-polarised): 58 s (bands at 63 k-points) and 84 s (bands at 119 k-points) on 16 vCPUs (Intel Xeon).", "Our DFT code, r²SCAN+U single point with band energies (20 atoms, 28 k-points, bands at 14 k-points, spin-polarised): 33 s on 4 vCPUs (AMD EPYC).", "Our DFT code, r²SCAN+U+SOC single point with band energies (20 atoms, 28 k-points, bands at 14 k-points): 37 s on 16 vCPUs (Intel Xeon).", "Together these used 3.2 vCPU-hours."]}}